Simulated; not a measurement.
{"subject": "ZnO with F on 2.78% of the O sites (1.2×10²¹ cm⁻³)", "series": ["Dopants on 2.78% of the O sites of ZnO (1.2×10²¹ cm⁻³)", "F on O in ZnO"], "host": {"name": "ZnO", "space_group": "P6_3mc", "conventional_vectors_ang": {"a": [3.235, 0.0, 0.0], "b": [-1.618, 2.802, 0.0], "c": [0.0, 0.0, 5.212]}, "about": "Its lattice was relaxed beforehand in our DFT code, with r²SCAN.", "conduction_edge_at": "Γ", "valence_edge_at": "Γ"}, "cell": {"about": "One neutral dopant in a periodic cell with the undoped lattice, so the dopants form an ordered array, all of them substitutional, with no pairs, clusters or compensating defects. It doesn't show whether so much can be dissolved, or how much of it would be active in a real sample. In particular, one neutral dopant can't form a negative DX centre by taking another's electron.", "formula": "Zn36O35F", "nearest_dopants_apart_ang": 9.7, "vectors_ang": [[9.706, 0.0, 0.0], [4.853, 8.406, 0.0], [0.0, 0.0, 10.423]]}, "structure": {"method": "r²SCAN in VASP 6.6.1 (our patched build), on a k-mesh of 3×3×3, through Γ, with our own optimiser. PBEsol first relaxed 6 starts with no symmetry in a cell of 72 atoms: the dopant on its site, with its neighbours moved out or in, with a bond broken in either of two ways, and shaken. r²SCAN then relaxed the lowest few there, each with the symmetry that it nearly had, and the best once more with no symmetry and a bond stretched. A form with less symmetry is taken only if it's lower by about 0.03 eV. In r²SCAN, a dopant whose valence differs from the replaced atom's began with a moment, and unless one is given lost it, or was lower without it. A hybrid's own relaxation, which wasn't run, might trap a carrier that this leaves free.", "site": "O site, beside 4 Zn", "point_group": "3m", "keeps_the_site's_symmetry": true, "dopant's_move_ang": 0.0, "bonds_ang": ["Zn 2.153", "Zn 2.153", "Zn 2.153", "Zn 2.182"], "the_replaced_atom's_bonds_ang": ["Zn 1.971", "Zn 1.971", "Zn 1.971", "Zn 1.978"], "atoms_near_the_dopant_ang": ["F 0.000 0.000 0.000", "Zn -1.767 -1.020 0.687", "Zn 0.000 2.040 0.687", "Zn 1.767 -1.020 0.687", "Zn 0.000 0.000 -2.182", "O -1.625 -0.938 -2.598", "O 0.000 1.876 -2.598", "O 1.625 -0.938 -2.598", "O -1.612 -0.930 2.612", "O 0.000 1.861 2.612", "O 1.611 -0.930 2.612", "O 1.626 2.792 -0.015", "O -1.605 -2.804 -0.015", "O 3.231 0.012 -0.015", "O 1.605 -2.804 -0.015", "O -3.231 0.012 -0.015", "O -1.626 2.792 -0.015", "Zn 0.000 0.000 3.261", "Zn 3.248 1.875 0.635", "Zn 0.000 -3.750 0.635", "Zn -3.248 1.875 0.635", "Zn 1.631 2.808 -1.998", "Zn -1.617 -2.816 -1.998", "Zn 3.247 0.008 -1.998", "Zn 1.616 -2.816 -1.998", "Zn -3.247 0.008 -1.998", "Zn -1.631 2.808 -1.998"]}, "lattice_strain": {"method": "r²SCAN in VASP 6.6.1 (our patched build): the doped cell's stress, less the undoped cell's and corrected for the plane waves' cutoff and the forces left on its atoms, over the host's stiffness. This is the strain that would free the cell, to first order, averaged over the dopant's orientations. It includes the free carriers' own effect. The bands below are at the undoped lattice, and the gap's further change is the undoped host's under this strain, in r²SCAN.", "known_error": "Against measured lattices, for 17 dopants in Si, Ge, diamond, GaAs, GaSb and two oxides, the median error in the strain over the dopants' density was 0.25 Å³, or 9%, with every sign right, which passed our check. In those oxides, Nb's in SrTiO₃ was 1% too large, and Sn's in In₂O₃ 37% too small. It has no layered host.", "mean_linear_strain_percent": 0.272, "by_axis_percent": {"across c": 0.24, "along c": 0.335}, "linear_strain_over_the_dopants'_density_ang3": 2.31, "gap's_further_change_eV": -0.013}, "bands": {"method": "Each method is a self-consistent run in VASP 6.6.1 (our patched build) on the structure above, with a Gaussian smearing of 0.08 eV and no spin–orbit coupling. Our own script unfolds its orbitals by projecting them on the host's Bloch states. A doped cell's band edge is where most of the weight of the host's edge state has gone, so the dopant's own states may lie in the gap beyond it. Where the dopant splits degenerate states, an edge or valley is the mean of those that fold onto one k-point of the cell. Changes are from the same cell with no dopant, and an edge's own shift is against the mean potential at the cores of the host's atoms beyond the dopant's neighbours. A share on an atom is that of the weight within all the atoms' spheres. Carriers count as free where over half of their orbital (or 35%, if that gives a whole number of them) lies on the host's few states nearest the edge, or nearly all on its nearest dozen, and the edge itself holds some. Two filled orbitals that share one such state evenly count as one. The plane waves reach 430 eV, with the PAW files F, O_GW and Zn_GW. The undoped host's Fermi surface for that many carriers comes from fine k-meshes of its primitive cell, in the same method, at 0 K, and gives the rigid bands' values. The unfolded band's shift and slope at one pair of k-points then give the values with the dopant, and those with the same carriers in a uniform background in its place. Those points lie away from the array's Bragg planes, on HSE06's surface for the nearest of 0.5, 1, 2 or 3 carriers in the cell. An ordered array also slows an orbital just by mixing in the host's states that it folds nearby, as a random alloy wouldn't. So the slope is divided by that which the same mixture of up to 14 of the nearest would have in the rigid bands. The Fermi level and the edges keep the array's repulsion between those states, except among nearly level ones, whose mean is taken. The optical mass is ne²/ε₀ωp², with ωp unscreened, so a measured plasma edge lies lower by about √ε∞. It has no enhancement by phonons. None of these functionals has the carriers' dynamical screening, which narrows a real doped crystal's gap, and only the hybrid has part of their exchange. The absorption edge is the lowest vertical transition that the carriers don't block, whether or not it's allowed, with no excitons or band tails. The band that holds no carriers is taken to shift as its edge does. The array folds host states near the conduction edge onto each other, and the dopant's self-consistent potential mixes them. The scattering potential is the root-mean-square matrix element between those that first become nearly level, about 1.05 eV from the edge and 0.60 Å⁻¹ apart, times the cell's volume. Where a second band is nearly level at the same wavevector, the mean includes the element with it too, which may be zero by symmetry. In the Born approximation the rate of scattering between them goes as its square. It isn't a mobility, and says nothing of scattering between other states. It's left out where the dopant mixes them strongly with further levels.", "known_error": "The masses missed our check against measured plasma energies: for 10 pairs of host and dopant, HSE06's median error was 32%, and the meta-GGAs' 19 to 34%. In HSE06, Mo in In₂O₃ got no mass, and counts as a miss. P in Ge was within 1%, Sn in In₂O₃ about 10% too light, C in GaAs 45% too heavy, and Nb in SrTiO₃ 65% too light. Two labs' masses for Al in ZnO themselves differ by a factor of 1.8. The rise of the absorption edge, or of the Fermi level over the valence edge, missed our check: for 10 donors in oxides and GaN, HSE06's was always above the measured one, by a median of 0.24 eV, or 82%, and the meta-GGAs' by 0.23 to 0.29 eV. It had the right order in 39 of the 41 pairs of one lab's samples that differ by over 0.05 eV. The gap's narrowing by carriers missed our check: for Si in β-Ga₂O₃ and Zn in GaAs, HSE06 gave only about 12% of that inferred from measurements, and the meta-GGAs about 5%. In our tests on F in ZnO and Al in Si, a cutoff of 620 eV with finer grids moved the meta-GGAs' change of gap, Fermi level and mass by at most 1%. For Al in 54 atoms of Si, a finer k-mesh moved HSE06's by 3%, 1% and under 1%. The array's shape matters. For 147 dopants in two shapes of cell, scaled to one concentration, r²SCAN's change of gap differed by a median of 0.012 eV (28% of it), and for one in ten by over 0.04 eV, or more than its own size. Between two shapes of cell, for 120 donors and acceptors in r²SCAN, the dopant's effect on the Fermi level differed by a median of 0.006 eV (2% of its depth), and for one in ten by over 0.04 eV (9%). Its effect on the mass differed by under 4% of the mass for nine in ten.", "HSE06, a screened hybrid": {"k_mesh": "2×2×2, shifted off Γ", "spin": "It was run without spin.", "outcome": "Each dopant gives 1 free electron to the host's conduction band, or 1.2×10²¹ cm⁻³.", "undoped_gap_eV": 2.514, "gap_change_eV": -0.166, "conduction_edge": {"shift_eV": -0.191, "weight_kept_percent": 99, "on_the_dopant_percent": 0.7}, "valence_edge": {"shift_eV": -0.025, "weight_kept_percent": 92, "on_the_dopant_percent": 0.1}, "free_electrons": {"with_the_dopant": {"fermi_level_above_the_conduction_edge_eV": 1.196, "fermi_level_above_the_valence_edge_eV": 3.543, "absorption_edge's_rise_eV": 1.17, "optical_mass_in_electron_masses": 0.441, "unscreened_plasma_energy_eV": 1.92}, "undoped_in_a_uniform_background": {"gap_change_eV": -0.136, "fermi_level_above_the_conduction_edge_eV": 1.214, "absorption_edge's_rise_eV": 1.219, "optical_mass_in_electron_masses": 0.437, "unscreened_plasma_energy_eV": 1.93}, "undoped_with_rigid_bands": {"fermi_level_above_the_conduction_edge_eV": 1.175, "absorption_edge's_rise_eV": 1.316, "optical_mass_in_electron_masses": 0.447, "optical_mass_by_axis": {"across c": 0.453, "along c": 0.435}, "unscreened_plasma_energy_eV": 1.9, "states_at_the_fermi_level_per_eV_cm3": 1.9e+21}}, "band_at_the_fermi_surface": {"slope_over_the_undoped_band's": 1.01, "with_only_the_seven_nearest_put_down_to_the_array": 1.01, "with_the_array's_own_slowing": 1.01, "weight_kept_percent": 99, "on_the_dopant_percent": 0.9, "mostly_in_its_shell": "s", "on_the_replaced_atom_when_undoped_percent": 1.5}, "scattering_potential_for_electrons_eV_ang3": 41.0}, "r²SCAN, a meta-GGA": {"k_mesh": "4×4×4, shifted off Γ", "spin": "It was run without spin.", "outcome": "Each dopant gives 1 free electron to the host's conduction band, or 1.2×10²¹ cm⁻³.", "undoped_gap_eV": 1.232, "gap_change_eV": -0.061, "conduction_edge": {"shift_eV": -0.08, "weight_kept_percent": 99, "on_the_dopant_percent": 0.6}, "valence_edge": {"shift_eV": -0.019, "weight_kept_percent": 92, "on_the_dopant_percent": 0.1}, "free_electrons": {"with_the_dopant": {"fermi_level_above_the_conduction_edge_eV": 1.205, "fermi_level_above_the_valence_edge_eV": 2.376, "absorption_edge's_rise_eV": 1.278, "optical_mass_in_electron_masses": 0.474, "unscreened_plasma_energy_eV": 1.85}, "undoped_in_a_uniform_background": {"gap_change_eV": -0.025, "fermi_level_above_the_conduction_edge_eV": 1.222, "absorption_edge's_rise_eV": 1.332, "optical_mass_in_electron_masses": 0.469, "unscreened_plasma_energy_eV": 1.86}, "undoped_with_rigid_bands": {"fermi_level_above_the_conduction_edge_eV": 1.216, "absorption_edge's_rise_eV": 1.35, "optical_mass_in_electron_masses": 0.47, "optical_mass_by_axis": {"across c": 0.477, "along c": 0.457}, "unscreened_plasma_energy_eV": 1.86, "states_at_the_fermi_level_per_eV_cm3": 2e+21}, "rigid_bands'_change_with_spin_orbit_coupling": {"fermi_level's_depth_eV": 0.001, "optical_mass_percent": 0}}, "band_at_the_fermi_surface": {"slope_over_the_undoped_band's": 0.99, "with_only_the_seven_nearest_put_down_to_the_array": 0.99, "with_the_array's_own_slowing": 0.99, "weight_kept_percent": 98, "on_the_dopant_percent": 0.9, "mostly_in_its_shell": "s", "on_the_replaced_atom_when_undoped_percent": 1.6}, "scattering_potential_for_electrons_eV_ang3": 29.0}, "TASK, a meta-GGA made for band gaps": {"k_mesh": "4×4×4, shifted off Γ", "spin": "It was run without spin.", "outcome": "Each dopant gives 1 free electron to the host's conduction band, or 1.2×10²¹ cm⁻³.", "undoped_gap_eV": 2.069, "gap_change_eV": -0.097, "conduction_edge": {"shift_eV": -0.111, "weight_kept_percent": 99, "on_the_dopant_percent": 0.6}, "valence_edge": {"shift_eV": -0.014, "weight_kept_percent": 92, "on_the_dopant_percent": 0.1}, "free_electrons": {"with_the_dopant": {"fermi_level_above_the_conduction_edge_eV": 1.132, "fermi_level_above_the_valence_edge_eV": 3.103, "absorption_edge's_rise_eV": 1.173, "optical_mass_in_electron_masses": 0.463, "unscreened_plasma_energy_eV": 1.87}, "undoped_in_a_uniform_background": {"gap_change_eV": -0.068, "fermi_level_above_the_conduction_edge_eV": 1.15, "absorption_edge's_rise_eV": 1.22, "optical_mass_in_electron_masses": 0.458, "unscreened_plasma_energy_eV": 1.88}, "undoped_with_rigid_bands": {"fermi_level_above_the_conduction_edge_eV": 1.139, "absorption_edge's_rise_eV": 1.277, "optical_mass_in_electron_masses": 0.46, "optical_mass_by_axis": {"across c": 0.467, "along c": 0.446}, "unscreened_plasma_energy_eV": 1.88, "states_at_the_fermi_level_per_eV_cm3": 2e+21}}, "band_at_the_fermi_surface": {"slope_over_the_undoped_band's": 0.99, "with_only_the_seven_nearest_put_down_to_the_array": 0.99, "with_the_array's_own_slowing": 0.99, "weight_kept_percent": 99, "on_the_dopant_percent": 0.8, "mostly_in_its_shell": "s", "on_the_replaced_atom_when_undoped_percent": 1.5}, "scattering_potential_for_electrons_eV_ang3": 35.0}, "LAK, a meta-GGA made for gaps and bonding": {"k_mesh": "4×4×4, shifted off Γ", "spin": "It was run without spin.", "outcome": "Each dopant gives 1 free electron to the host's conduction band, or 1.2×10²¹ cm⁻³.", "undoped_gap_eV": 1.465, "gap_change_eV": -0.06, "conduction_edge": {"shift_eV": -0.079, "weight_kept_percent": 99, "on_the_dopant_percent": 0.7}, "valence_edge": {"shift_eV": -0.019, "weight_kept_percent": 92, "on_the_dopant_percent": 0.1}, "free_electrons": {"with_the_dopant": {"fermi_level_above_the_conduction_edge_eV": 1.168, "fermi_level_above_the_valence_edge_eV": 2.573, "absorption_edge's_rise_eV": 1.241, "optical_mass_in_electron_masses": 0.474, "unscreened_plasma_energy_eV": 1.85}, "undoped_in_a_uniform_background": {"gap_change_eV": -0.009, "fermi_level_above_the_conduction_edge_eV": 1.185, "absorption_edge's_rise_eV": 1.309, "optical_mass_in_electron_masses": 0.469, "unscreened_plasma_energy_eV": 1.86}, "undoped_with_rigid_bands": {"fermi_level_above_the_conduction_edge_eV": 1.181, "absorption_edge's_rise_eV": 1.315, "optical_mass_in_electron_masses": 0.469, "optical_mass_by_axis": {"across c": 0.475, "along c": 0.458}, "unscreened_plasma_energy_eV": 1.86, "states_at_the_fermi_level_per_eV_cm3": 2e+21}}, "band_at_the_fermi_surface": {"slope_over_the_undoped_band's": 0.99, "with_only_the_seven_nearest_put_down_to_the_array": 0.99, "with_the_array's_own_slowing": 0.98, "weight_kept_percent": 98, "on_the_dopant_percent": 0.9, "mostly_in_its_shell": "s", "on_the_replaced_atom_when_undoped_percent": 1.5}, "scattering_potential_for_electrons_eV_ang3": 37.0}, "agreement": "The methods agree on the number of free carriers. At the undoped lattice the gap narrows in HSE06, r²SCAN, TASK and LAK. Against the rigid bands', the optical mass changes by no more than 8% in HSE06, r²SCAN, TASK and LAK."}, "run_times": ["PBEsol relaxation of a doped cell in VASP, 6 runs (72 atoms): 435 to 1,218 s each on 8 vCPUs (AMD EPYC).", "r²SCAN relaxation of a doped cell in VASP, 3 runs (72 atoms): 1,158 to 2,745 s each on 32 vCPUs (AMD EPYC).", "r²SCAN bands of the doped cell in VASP (72 atoms): 746 s on 32 vCPUs (Intel Xeon).", "r²SCAN stress of the doped cell in VASP (72 atoms): 1,469 s on 16 vCPUs (AMD EPYC).", "r²SCAN stress of the undoped cell in VASP (72 atoms): 1,327 s on 16 vCPUs (AMD EPYC).", "r²SCAN bands of the undoped cell in VASP (72 atoms): 397 s on 32 vCPUs (AMD EPYC).", "r²SCAN bands of the undoped cell with carriers in a uniform background in VASP (72 atoms): 631 s on 32 vCPUs (AMD EPYC).", "TASK bands of the doped cell in VASP (72 atoms): 852 s on 32 vCPUs (Intel Xeon).", "TASK bands of the undoped cell in VASP (72 atoms): 701 s on 32 vCPUs (AMD EPYC).", "TASK bands of the undoped cell with carriers in a uniform background in VASP (72 atoms): 795 s on 32 vCPUs (AMD EPYC).", "LAK bands of the doped cell in VASP (72 atoms): 776 s on 32 vCPUs (AMD EPYC).", "LAK bands of the undoped cell in VASP (72 atoms): 556 s on 32 vCPUs (AMD EPYC).", "LAK bands of the undoped cell with carriers in a uniform background in VASP (72 atoms): 616 s on 32 vCPUs (AMD EPYC).", "HSE06 bands of the doped cell in VASP (72 atoms): 3,086 s on 32 vCPUs (AMD EPYC).", "HSE06 bands of the undoped cell in VASP (72 atoms): 3,887 s on 32 vCPUs (Intel Xeon).", "HSE06 bands of the undoped cell with carriers in a uniform background in VASP (72 atoms): 5,022 s on 32 vCPUs (AMD EPYC)."]}